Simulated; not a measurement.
{"material": "amorphous AlInO₃ on GaN", "family": "amorphous insulators on GaN and silicon carbide", "design": {"channel": "GaN", "host": "Al", "guest": "In", "share": 0.5, "nitrogen": 0}, "what": "one periodic stack of amorphous AlInO₃ and GaN(0001), with two interfaces", "formula": "Al25Ga120In25H18N120O84", "method": "Quenched from the melt with the learned potential PET-MAD, and partly relaxed in r²SCAN with the channel's inner planes held. The barriers use this stack's line-up, HSE06 edges for the channel, and dielectric-dependent PBE0 edges for the vibrating glass. The channel is two mirrored halves, whose backs are capped with hydrogen and face each other across a gap.", "check_against_measurements": {"summary": "Barriers for holes were compared with 18 photoemission values from three groups, mostly of simple oxides on GaN. A change of insulator within one group's values was 0.63 eV off, against 1.03 eV for predicting no change, but among the metal oxides alone it was hardly better than predicting no change. Barriers for electrons failed the same check (1.6 eV off, no better than no change), and oxynitrides, the interface's own dipole and the other properties are unchecked.", "properties": {"barrier for holes": {"bar": "missed, with an error in a change of 0.63 eV, where 0.5 was allowed and predicting no change gives 1.03", "least_change_taken_as_resolved": "0.65 eV"}}, "failed": {"barrier for electrons": "an error in a change of 1.63 eV, against a bar of 0.50 and 1.60 for predicting no change"}}, "known_limit": "Against 12 measured cases on GaN and SiC, ten of this method's conduction edges were within about 0.8 eV, as often high as low. MgO's was about 3 eV too low, and that of an oxide of Al and Ti 1.5 eV too high. So a change in the barrier for electrons between insulators was no better than predicting none.", "caveats": ["By our own rule, a cell is partly crystallised if its cations' strongest Bragg peak is over half a perfect crystal's. Glassy ones have 0.15 to 0.4 of it, and some lie between.", "The hybrid's gaps of these glasses can miss those of real films by about 2 eV either way. Silica's is 9.9 eV against a measured 8.9 (Afanas'ev and Stesmans, 2000), and MgO's barriers on GaN are 2.3 eV for holes and 0.1 for electrons, against a measured 1.2 and 2.8 (Supardan and colleagues, 2019)."], "against_photoemission": "This very pair wasn't compared. In the check's Al₂O₃ on GaN, the insulator's conduction edge over the channel's valence edge is 0.13 eV above the median of 3 series of measurements (whose values span 0.8 eV), and the barrier for holes is within 0.1 eV of the median of 2 series of measurements (whose values span 0.8 eV). In the check's Al₀.₆₄Ti₀.₃₆O₁.₆₈ on GaN, the insulator's conduction edge over the channel's valence edge is 1.55 eV above one group's measured value, and the barrier for holes is 0.66 eV above one group's measured value. This design may miss by another amount.", "quench_ps": 13.8, "partly_crystallised": false, "strongest_bragg_peak_of_the_cations": 0.232, "barriers_ev": {"electrons": -0.673, "holes": 1.769}, "r2scan_gap_at_one_k_point_ev": 1.832, "largest_force_left_ev_angstrom": 0.074, "structure_from_learned_potential": {"lattice_angstrom": [[9.567, 5.524, 0.0], [-9.567, 5.524, 0.0], [0.0, 0.0, 46.453]], "sites_fractional": [["Ga", 0.0061, 0.5058, 0.6037], ["Ga", 0.1732, 0.8361, 0.603], ["Ga", 0.0084, 0.0024, 0.6039], ["Ga", 0.171, 0.3334, 0.6026], ["Ga", 0.3364, 0.6688, 0.6034], ["Ga", 0.3388, 0.1686, 0.6032], ["Ga", 0.5035, 0.5016, 0.6035], ["Ga", 0.6703, 0.8347, 0.6045], ["Ga", 0.5071, 0.0031, 0.6044], ["Ga", 0.674, 0.3365, 0.6041], ["Ga", 0.84, 0.6722, 0.6051], ["Ga", 0.8444, 0.1689, 0.605], ["N", 0.1722, 0.67, 0.589], ["N", 0.3409, 0.0025, 0.5898], ["N", 0.1729, 0.1681, 0.5891], ["N", 0.3373, 0.5024, 0.5899], ["N", 0.5042, 0.8355, 0.5903], ["N", 0.5068, 0.3362, 0.5901], ["N", 0.6718, 0.6685, 0.5906], ["N", 0.8386, 0.0003, 0.5906], ["N", 0.6755, 0.1692, 0.5911], ["N", 0.8375, 0.5048, 0.5904], ["N", 0.0053, 0.835, 0.5902], ["N", 0.0046, 0.3375, 0.5901], ["Ga", 0.1673, 0.667, 0.5478], ["Ga", 0.3344, 0.0002, 0.5481], ["Ga", 0.1674, 0.1665, 0.5478], ["Ga", 0.3338, 0.5004, 0.5481], ["Ga", 0.5005, 0.8337, 0.5484], ["Ga", 0.501, 0.3337, 0.5482], ["Ga", 0.6676, 0.667, 0.5486], ["Ga", 0.8339, 0.0, 0.5486], ["Ga", 0.668, 0.167, 0.5488], ["Ga", 0.8338, 0.5009, 0.5485], ["Ga", 0.0004, 0.8333, 0.5483], ["Ga", 0.0001, 0.3339, 0.5483], ["N", 0.0, 0.5, 0.5343], ["N", 0.1667, 0.8333, 0.5343], ["N", 0.0, 0.0, 0.5343], ["N", 0.1667, 0.3333, 0.5343], ["N", 0.3333, 0.6667, 0.5343], ["N", 0.3333, 0.1667, 0.5343], ["N", 0.5, 0.5, 0.5343], ["N", 0.6667, 0.8333, 0.5343], ["N", 0.5, 0.0, 0.5343], ["N", 0.6667, 0.3333, 0.5343], ["N", 0.8333, 0.6667, 0.5343], ["N", 0.8333, 0.1667, 0.5343], ["Ga", 0.0, 0.5, 0.4922], ["Ga", 0.1667, 0.8333, 0.4922], ["Ga", 0.0, 0.0, 0.4922], ["Ga", 0.1667, 0.3333, 0.4922], ["Ga", 0.3333, 0.6667, 0.4922], ["Ga", 0.3333, 0.1667, 0.4922], ["Ga", 0.5, 0.5, 0.4922], ["Ga", 0.6667, 0.8333, 0.4922], ["Ga", 0.5, 0.0, 0.4922], ["Ga", 0.6667, 0.3333, 0.4922], ["Ga", 0.8333, 0.6667, 0.4922], ["Ga", 0.8333, 0.1667, 0.4922], ["N", 0.1667, 0.6667, 0.4784], ["N", 0.3333, 1.0, 0.4784], ["N", 0.1667, 0.1667, 0.4784], ["N", 0.3333, 0.5, 0.4784], ["N", 0.5, 0.8333, 0.4784], ["N", 0.5, 0.3333, 0.4784], ["N", 0.6667, 0.6667, 0.4784], ["N", 0.8333, 1.0, 0.4784], ["N", 0.6667, 0.1667, 0.4784], ["N", 0.8333, 0.5, 0.4784], ["N", 0.0, 0.8333, 0.4784], ["N", 1.0, 0.3333, 0.4784], ["Ga", 0.1667, 0.6667, 0.4363], ["Ga", 0.3333, 1.0, 0.4363], ["Ga", 0.1667, 0.1667, 0.4363], ["Ga", 0.3333, 0.5, 0.4363], ["Ga", 0.5, 0.8333, 0.4363], ["Ga", 0.5, 0.3333, 0.4363], ["Ga", 0.6667, 0.6667, 0.4363], ["Ga", 0.8333, 1.0, 0.4363], ["Ga", 0.6667, 0.1667, 0.4363], ["Ga", 0.8333, 0.5, 0.4363], ["Ga", 0.0, 0.8333, 0.4363], ["Ga", 1.0, 0.3333, 0.4363], ["N", 0.0, 0.5, 0.4225], ["N", 0.1667, 0.8333, 0.4225], ["N", 0.0, 0.0, 0.4225], ["N", 0.1667, 0.3333, 0.4225], ["N", 0.3333, 0.6667, 0.4225], ["N", 0.3333, 0.1667, 0.4225], ["N", 0.5, 0.5, 0.4225], ["N", 0.6667, 0.8333, 0.4225], ["N", 0.5, 0.0, 0.4225], ["N", 0.6667, 0.3333, 0.4225], ["N", 0.8333, 0.6667, 0.4225], ["N", 0.8333, 0.1667, 0.4225], ["Ga", 0.0, 0.5, 0.3804], ["Ga", 0.1667, 0.8333, 0.3804], ["Ga", 0.0, 0.0, 0.3804], ["Ga", 0.1667, 0.3333, 0.3804], ["Ga", 0.3333, 0.6667, 0.3804], ["Ga", 0.3333, 0.1667, 0.3804], ["Ga", 0.5, 0.5, 0.3804], ["Ga", 0.6667, 0.8333, 0.3804], ["Ga", 0.5, 0.0, 0.3804], ["Ga", 0.6667, 0.3333, 0.3804], ["Ga", 0.8333, 0.6667, 0.3804], ["Ga", 0.8333, 0.1667, 0.3804], ["N", 0.1667, 0.6667, 0.3666], ["N", 0.3333, 1.0, 0.3666], ["N", 0.1667, 0.1667, 0.3666], ["N", 0.3333, 0.5, 0.3666], ["N", 0.5, 0.8333, 0.3666], ["N", 0.5, 0.3333, 0.3666], ["N", 0.6667, 0.6667, 0.3666], ["N", 0.8333, 1.0, 0.3666], ["N", 0.6667, 0.1667, 0.3666], ["N", 0.8333, 0.5, 0.3666], ["N", 0.0, 0.8333, 0.3666], ["N", 1.0, 0.3333, 0.3666], ["H", 0.3333, 1.0, 0.3446], ["H", 0.1667, 0.1667, 0.3446], ["H", 0.3333, 0.5, 0.3446], ["H", 0.5, 0.8333, 0.3446], ["H", 0.6667, 0.6667, 0.3446], ["H", 0.6667, 0.1667, 0.3446], ["H", 0.8333, 0.5, 0.3446], ["H", 0.0, 0.8333, 0.3446], ["H", 1.0, 0.3333, 0.3446], ["Ga", 0.0049, 0.5016, 0.9989], ["Ga", 0.1643, 0.8294, 0.9992], ["Ga", 0.9969, 0.9942, 0.0024], ["Ga", 0.1636, 0.3264, 0.999], ["Ga", 0.3308, 0.6676, 0.9991], ["Ga", 0.3297, 0.1654, 0.0014], ["Ga", 0.5033, 0.5014, 0.9992], ["Ga", 0.661, 0.8274, 0.9987], ["Ga", 0.4998, 0.9944, 0.9991], ["Ga", 0.6619, 0.3296, 0.0006], ["Ga", 0.8308, 0.6637, 0.0001], ["Ga", 0.8319, 0.1681, 0.0006], ["N", 0.1653, 0.6655, 0.0146], ["N", 0.3332, 0.9982, 0.0124], ["N", 0.1638, 0.1644, 0.0152], ["N", 0.3315, 0.4972, 0.0113], ["N", 0.4983, 0.8301, 0.0142], ["N", 0.4977, 0.3329, 0.0144], ["N", 0.6655, 0.6654, 0.0146], ["N", 0.8281, 0.9975, 0.0126], ["N", 0.6637, 0.1639, 0.0142], ["N", 0.8332, 0.4954, 0.0124], ["N", 0.9983, 0.8278, 0.0148], ["N", 0.0013, 0.333, 0.0136], ["Ga", 0.1666, 0.6665, 0.0558], ["Ga", 0.3334, 0.9992, 0.0552], ["Ga", 0.1665, 0.1671, 0.0564], ["Ga", 0.3332, 0.4998, 0.0547], ["Ga", 0.5, 0.8329, 0.0556], ["Ga", 0.5, 0.3339, 0.056], ["Ga", 0.6666, 0.6667, 0.0558], ["Ga", 0.8318, 0.9993, 0.0554], ["Ga", 0.666, 0.1661, 0.0558], ["Ga", 0.834, 0.4996, 0.0552], ["Ga", 0.0001, 0.832, 0.0561], ["Ga", 0.0007, 0.3338, 0.0555], ["N", 0.0, 0.5, 0.0697], ["N", 0.1667, 0.8333, 0.0697], ["N", 0.0, 0.0, 0.0697], ["N", 0.1667, 0.3333, 0.0697], ["N", 0.3333, 0.6667, 0.0697], ["N", 0.3333, 0.1667, 0.0697], ["N", 0.5, 0.5, 0.0697], ["N", 0.6667, 0.8333, 0.0697], ["N", 0.5, 0.0, 0.0697], ["N", 0.6667, 0.3333, 0.0697], ["N", 0.8333, 0.6667, 0.0697], ["N", 0.8333, 0.1667, 0.0697], ["Ga", 0.0, 0.5, 0.1118], ["Ga", 0.1667, 0.8333, 0.1118], ["Ga", 0.0, 0.0, 0.1118], ["Ga", 0.1667, 0.3333, 0.1118], ["Ga", 0.3333, 0.6667, 0.1118], ["Ga", 0.3333, 0.1667, 0.1118], ["Ga", 0.5, 0.5, 0.1118], ["Ga", 0.6667, 0.8333, 0.1118], ["Ga", 0.5, 0.0, 0.1118], ["Ga", 0.6667, 0.3333, 0.1118], ["Ga", 0.8333, 0.6667, 0.1118], ["Ga", 0.8333, 0.1667, 0.1118], ["N", 0.1667, 0.6667, 0.1256], ["N", 0.3333, 1.0, 0.1256], ["N", 0.1667, 0.1667, 0.1256], ["N", 0.3333, 0.5, 0.1256], ["N", 0.5, 0.8333, 0.1256], ["N", 0.5, 0.3333, 0.1256], ["N", 0.6667, 0.6667, 0.1256], ["N", 0.8333, 1.0, 0.1256], ["N", 0.6667, 0.1667, 0.1256], ["N", 0.8333, 0.5, 0.1256], ["N", 0.0, 0.8333, 0.1256], ["N", 1.0, 0.3333, 0.1256], ["Ga", 0.1667, 0.6667, 0.1677], ["Ga", 0.3333, 1.0, 0.1677], ["Ga", 0.1667, 0.1667, 0.1677], ["Ga", 0.3333, 0.5, 0.1677], ["Ga", 0.5, 0.8333, 0.1677], ["Ga", 0.5, 0.3333, 0.1677], ["Ga", 0.6667, 0.6667, 0.1677], ["Ga", 0.8333, 1.0, 0.1677], ["Ga", 0.6667, 0.1667, 0.1677], ["Ga", 0.8333, 0.5, 0.1677], ["Ga", 0.0, 0.8333, 0.1677], ["Ga", 1.0, 0.3333, 0.1677], ["N", 0.0, 0.5, 0.1815], ["N", 0.1667, 0.8333, 0.1815], ["N", 0.0, 0.0, 0.1815], ["N", 0.1667, 0.3333, 0.1815], ["N", 0.3333, 0.6667, 0.1815], ["N", 0.3333, 0.1667, 0.1815], ["N", 0.5, 0.5, 0.1815], ["N", 0.6667, 0.8333, 0.1815], ["N", 0.5, 0.0, 0.1815], ["N", 0.6667, 0.3333, 0.1815], ["N", 0.8333, 0.6667, 0.1815], ["N", 0.8333, 0.1667, 0.1815], ["Ga", 0.0, 0.5, 0.2236], ["Ga", 0.1667, 0.8333, 0.2236], ["Ga", 0.0, 0.0, 0.2236], ["Ga", 0.1667, 0.3333, 0.2236], ["Ga", 0.3333, 0.6667, 0.2236], ["Ga", 0.3333, 0.1667, 0.2236], ["Ga", 0.5, 0.5, 0.2236], ["Ga", 0.6667, 0.8333, 0.2236], ["Ga", 0.5, 0.0, 0.2236], ["Ga", 0.6667, 0.3333, 0.2236], ["Ga", 0.8333, 0.6667, 0.2236], ["Ga", 0.8333, 0.1667, 0.2236], ["N", 0.1667, 0.6667, 0.2374], ["N", 0.3333, 1.0, 0.2374], ["N", 0.1667, 0.1667, 0.2374], ["N", 0.3333, 0.5, 0.2374], ["N", 0.5, 0.8333, 0.2374], ["N", 0.5, 0.3333, 0.2374], ["N", 0.6667, 0.6667, 0.2374], ["N", 0.8333, 1.0, 0.2374], ["N", 0.6667, 0.1667, 0.2374], ["N", 0.8333, 0.5, 0.2374], ["N", 0.0, 0.8333, 0.2374], ["N", 1.0, 0.3333, 0.2374], ["H", 0.3333, 1.0, 0.2594], ["H", 0.1667, 0.1667, 0.2594], ["H", 0.3333, 0.5, 0.2594], ["H", 0.5, 0.8333, 0.2594], ["H", 0.6667, 0.6667, 0.2594], ["H", 0.6667, 0.1667, 0.2594], ["H", 0.8333, 0.5, 0.2594], ["H", 0.0, 0.8333, 0.2594], ["H", 1.0, 0.3333, 0.2594], ["O", 0.6265, 0.9133, 0.8959], ["O", 0.1204, 0.2799, 0.9586], ["O", 0.3081, 0.4174, 0.7486], ["O", 0.4471, 0.3058, 0.9108], ["O", 0.0889, 0.2956, 0.6926], ["O", 0.936, 0.1213, 0.7452], ["O", 0.0013, 0.3388, 0.9095], ["Al", 0.8197, 0.9718, 0.7739], ["Al", 0.1665, 0.6719, 0.9393], ["O", 0.4794, 0.0956, 0.8672], ["Al", 0.6717, 0.6651, 0.9417], ["O", 0.3328, 0.4946, 0.8669], ["Al", 0.0003, 0.3344, 0.9454], ["O", 0.4247, 0.0433, 0.7433], ["O", 0.3169, 0.7143, 0.7502], ["O", 0.8726, 0.1696, 0.6447], ["Al", 0.7067, 0.806, 0.8894], ["O", 0.2282, 0.1172, 0.7565], ["O", 0.8187, 0.1201, 0.7953], ["In", 0.199, 0.5511, 0.7791], ["In", 0.8182, 0.7309, 0.8331], ["Al", 0.0272, 0.4051, 0.7028], ["In", 0.5049, 0.8303, 0.6712], ["In", 0.3, 0.4766, 0.6687], ["O", 0.6529, 0.8194, 0.6438], ["In", 0.0959, 0.9487, 0.7887], ["O", 0.481, 0.391, 0.7941], ["In", 0.1657, 0.702, 0.7224], ["O", 0.4823, 0.6424, 0.6917], ["O", 0.5408, 0.1806, 0.6923], ["O", 0.6896, 0.3407, 0.6442], ["O", 0.5669, 0.3313, 0.7487], ["O", 0.2077, 0.0115, 0.6989], ["O", 0.1883, 0.8395, 0.6425], ["Al", 0.9229, 0.5996, 0.7887], ["In", 0.4909, 0.8163, 0.9328], ["Al", 0.4854, 0.3247, 0.9465], ["In", 0.8936, 0.2845, 0.7633], ["Al", 0.0254, 0.6629, 0.8764], ["O", 0.0542, 0.4478, 0.7398], ["O", 0.0387, 0.6793, 0.9137], ["O", 0.1493, 0.805, 0.9601], ["In", 0.2089, 0.3027, 0.8413], ["O", 0.2927, 0.6968, 0.9084], ["O", 0.6206, 0.6876, 0.8551], ["Al", 0.8085, 0.7259, 0.743], ["Al", 0.5057, 0.5273, 0.8766], ["O", 0.5623, 0.6328, 0.908], ["Al", 0.2478, 0.9956, 0.7346], ["O", 0.8078, 0.7883, 0.9165], ["O", 0.6542, 0.1704, 0.9109], ["O", 0.4941, 0.4962, 0.6433], ["O", 0.3249, 0.8271, 0.6887], ["Al", 0.6402, 0.0883, 0.8791], ["In", 0.5359, 0.7759, 0.8237], ["Al", 0.0213, 0.1645, 0.6619], ["O", 0.2791, 0.1805, 0.8605], ["O", 0.1334, 0.834, 0.7494], ["O", 0.0231, 0.9944, 0.9641], ["O", 0.1207, 0.0389, 0.914], ["In", 0.7156, 0.3972, 0.8426], ["O", 0.5419, 0.9999, 0.9602], ["O", 0.3651, 0.1679, 0.642], ["O", 0.663, 0.503, 0.6916], ["In", 0.1544, 0.2184, 0.7275], ["O", 0.8045, 0.7931, 0.7077], ["Al", 0.6558, 0.0925, 0.811], ["O", 0.5241, 0.0075, 0.6448], ["O", 0.8169, 0.6681, 0.9613], ["O", 0.1655, 0.5599, 0.6888], ["In", 0.3484, 0.0083, 0.668], ["O", 0.0196, 0.5466, 0.6419], ["Al", 0.6493, 0.48, 0.7726], ["O", 0.6138, 0.2873, 0.9614], ["O", 0.6979, 0.1702, 0.7468], ["In", 0.6679, 0.6718, 0.6686], ["In", 0.0064, 0.88, 0.6775], ["Al", 0.2719, 0.6183, 0.8744], ["O", 0.6269, 0.7813, 0.9601], ["O", 0.8568, 0.3549, 0.6929], ["O", 0.8327, 0.2162, 0.9615], ["O", 0.6808, 0.9924, 0.6942], ["O", 0.9652, 0.0423, 0.6928], ["O", 0.0316, 0.7002, 0.6884], ["In", 0.5045, 0.9025, 0.7536], ["In", 0.7122, 0.1704, 0.6696], ["O", 0.0481, 0.5033, 0.9595], ["In", 0.33, 0.9236, 0.8427], ["O", 0.1648, 0.3136, 0.6416], ["O", 0.9097, 0.8818, 0.763], ["O", 0.1361, 0.839, 0.8633], ["O", 0.3206, 0.1997, 0.9621], ["Al", 0.4394, 0.231, 0.8781], ["O", 0.0306, 0.0212, 0.6429], ["O", 0.0856, 0.5411, 0.8666], ["O", 0.7907, 0.2831, 0.8627], ["O", 0.751, 0.5245, 0.8055], ["O", 0.5431, 0.3993, 0.8606], ["O", 0.0616, 0.0576, 0.8234], ["O", 0.3196, 0.6649, 0.6435], ["O", 0.2967, 0.0078, 0.806], ["O", 0.3217, 0.6983, 0.961], ["Al", 0.966, 0.3542, 0.8748], ["O", 0.5194, 0.9333, 0.7978], ["O", 0.0123, 0.2453, 0.8554], ["O", 0.5363, 0.4946, 0.9596], ["O", 0.362, 0.7547, 0.848], ["O", 0.6215, 0.2294, 0.8089], ["O", 0.6287, 0.6121, 0.7545], ["O", 0.8424, 0.5907, 0.7551], ["Al", 0.3655, 0.446, 0.7849], ["In", 0.9923, 0.8236, 0.9364], ["In", 0.5063, 0.3322, 0.6673], ["Al", 0.1518, 0.14, 0.9455], ["Al", 0.8098, 0.9752, 0.715], ["In", 0.8767, 0.0556, 0.8361], ["O", 0.6701, 0.0236, 0.8448], ["O", 0.3521, 0.3386, 0.6951], ["Al", 0.1715, 0.6844, 0.6613], ["In", 0.4369, 0.1864, 0.7852], ["O", 0.196, 0.3646, 0.8003], ["O", 0.9927, 0.7547, 0.8082], ["In", 0.0907, 0.9998, 0.8707], ["O", 0.8447, 0.6895, 0.6458], ["O", 0.9918, 0.4868, 0.7916], ["O", 0.6885, 0.9004, 0.7468], ["O", 0.859, 0.6004, 0.8605], ["Al", 0.6635, 0.1677, 0.9466], ["Al", 0.5783, 0.2004, 0.7296], ["O", 0.8673, 0.9007, 0.8651], ["In", 0.8508, 0.5184, 0.67], ["O", 0.753, 0.8627, 0.8079], ["O", 0.4099, 0.6171, 0.7951], ["In", 0.4887, 0.4994, 0.7224]]}, "structure_after_r2scan": {"lattice_angstrom": [[9.567, 5.524, 0.0], [-9.567, 5.524, 0.0], [0.0, 0.0, 46.453]], "sites_fractional": [["Ga", 0.0036, 0.5076, 0.6042], ["Ga", 0.171, 0.838, 0.6026], ["Ga", 0.0056, 0.0046, 0.6043], ["Ga", 0.1685, 0.3346, 0.6025], ["Ga", 0.3328, 0.6695, 0.6038], ["Ga", 0.3372, 0.1714, 0.6029], ["Ga", 0.501, 0.5037, 0.6031], ["Ga", 0.6678, 0.8374, 0.6043], ["Ga", 0.5049, 0.0051, 0.6042], ["Ga", 0.672, 0.339, 0.6041], ["Ga", 0.8371, 0.6744, 0.6048], ["Ga", 0.8415, 0.1714, 0.605], ["N", 0.1696, 0.6709, 0.5892], ["N", 0.3391, 0.0049, 0.5898], ["N", 0.1704, 0.1692, 0.5892], ["N", 0.3347, 0.504, 0.59], ["N", 0.5007, 0.8365, 0.5906], ["N", 0.5054, 0.3388, 0.59], ["N", 0.6693, 0.6712, 0.5905], ["N", 0.8364, 0.0029, 0.5908], ["N", 0.6733, 0.1715, 0.5912], ["N", 0.836, 0.5069, 0.5906], ["N", 0.0032, 0.8377, 0.5904], ["N", 0.0025, 0.3396, 0.5902], ["Ga", 0.167, 0.6669, 0.5478], ["Ga", 0.3344, 0.0006, 0.548], ["Ga", 0.167, 0.1666, 0.5478], ["Ga", 0.3334, 0.5006, 0.548], ["Ga", 0.4999, 0.8337, 0.5484], ["Ga", 0.5009, 0.3341, 0.5481], ["Ga", 0.6674, 0.6674, 0.5484], ["Ga", 0.8338, 0.0005, 0.5486], ["Ga", 0.6679, 0.1673, 0.5487], ["Ga", 0.8338, 0.5012, 0.5485], ["Ga", 0.0001, 0.8339, 0.5483], ["Ga", 0.9999, 0.3342, 0.5483], ["N", 0.0, 0.5, 0.5343], ["N", 0.1667, 0.8333, 0.5343], ["N", 0.0, 0.0, 0.5343], ["N", 0.1667, 0.3333, 0.5343], ["N", 0.3333, 0.6667, 0.5343], ["N", 0.3333, 0.1667, 0.5343], ["N", 0.5, 0.5, 0.5343], ["N", 0.6667, 0.8333, 0.5343], ["N", 0.5, 0.0, 0.5343], ["N", 0.6667, 0.3333, 0.5343], ["N", 0.8333, 0.6667, 0.5343], ["N", 0.8333, 0.1667, 0.5343], ["Ga", 0.0, 0.5, 0.4922], ["Ga", 0.1667, 0.8333, 0.4922], ["Ga", 0.0, 0.0, 0.4922], ["Ga", 0.1667, 0.3333, 0.4922], ["Ga", 0.3333, 0.6667, 0.4922], ["Ga", 0.3333, 0.1667, 0.4922], ["Ga", 0.5, 0.5, 0.4922], ["Ga", 0.6667, 0.8333, 0.4922], ["Ga", 0.5, 0.0, 0.4922], ["Ga", 0.6667, 0.3333, 0.4922], ["Ga", 0.8333, 0.6667, 0.4922], ["Ga", 0.8333, 0.1667, 0.4922], ["N", 0.1667, 0.6667, 0.4784], ["N", 0.3333, 1.0, 0.4784], ["N", 0.1667, 0.1667, 0.4784], ["N", 0.3333, 0.5, 0.4784], ["N", 0.5, 0.8333, 0.4784], ["N", 0.5, 0.3333, 0.4784], ["N", 0.6667, 0.6667, 0.4784], ["N", 0.8333, 1.0, 0.4784], ["N", 0.6667, 0.1667, 0.4784], ["N", 0.8333, 0.5, 0.4784], ["N", 0.0, 0.8333, 0.4784], ["N", 1.0, 0.3333, 0.4784], ["Ga", 0.1667, 0.6667, 0.4363], ["Ga", 0.3333, 1.0, 0.4363], ["Ga", 0.1667, 0.1667, 0.4363], ["Ga", 0.3333, 0.5, 0.4363], ["Ga", 0.5, 0.8333, 0.4363], ["Ga", 0.5, 0.3333, 0.4363], ["Ga", 0.6667, 0.6667, 0.4363], ["Ga", 0.8333, 1.0, 0.4363], ["Ga", 0.6667, 0.1667, 0.4363], ["Ga", 0.8333, 0.5, 0.4363], ["Ga", 0.0, 0.8333, 0.4363], ["Ga", 1.0, 0.3333, 0.4363], ["N", 0.0, 0.5, 0.4225], ["N", 0.1667, 0.8333, 0.4225], ["N", 0.0, 0.0, 0.4225], ["N", 0.1667, 0.3333, 0.4225], ["N", 0.3333, 0.6667, 0.4225], ["N", 0.3333, 0.1667, 0.4225], ["N", 0.5, 0.5, 0.4225], ["N", 0.6667, 0.8333, 0.4225], ["N", 0.5, 0.0, 0.4225], ["N", 0.6667, 0.3333, 0.4225], ["N", 0.8333, 0.6667, 0.4225], ["N", 0.8333, 0.1667, 0.4225], ["Ga", 0.0, 0.5, 0.3804], ["Ga", 0.1667, 0.8333, 0.3804], ["Ga", 0.0, 0.0, 0.3804], ["Ga", 0.1667, 0.3333, 0.3804], ["Ga", 0.3333, 0.6667, 0.3804], ["Ga", 0.3333, 0.1667, 0.3804], ["Ga", 0.5, 0.5, 0.3804], ["Ga", 0.6667, 0.8333, 0.3804], ["Ga", 0.5, 0.0, 0.3804], ["Ga", 0.6667, 0.3333, 0.3804], ["Ga", 0.8333, 0.6667, 0.3804], ["Ga", 0.8333, 0.1667, 0.3804], ["N", 0.1667, 0.6667, 0.3666], ["N", 0.3333, 1.0, 0.3666], ["N", 0.1667, 0.1667, 0.3666], ["N", 0.3333, 0.5, 0.3666], ["N", 0.5, 0.8333, 0.3666], ["N", 0.5, 0.3333, 0.3666], ["N", 0.6667, 0.6667, 0.3666], ["N", 0.8333, 1.0, 0.3666], ["N", 0.6667, 0.1667, 0.3666], ["N", 0.8333, 0.5, 0.3666], ["N", 0.0, 0.8333, 0.3666], ["N", 1.0, 0.3333, 0.3666], ["H", 0.3333, 1.0, 0.3446], ["H", 0.1667, 0.1667, 0.3446], ["H", 0.3333, 0.5, 0.3446], ["H", 0.5, 0.8333, 0.3446], ["H", 0.6667, 0.6667, 0.3446], ["H", 0.6667, 0.1667, 0.3446], ["H", 0.8333, 0.5, 0.3446], ["H", 0.0, 0.8333, 0.3446], ["H", 1.0, 0.3333, 0.3446], ["Ga", 0.0028, 0.5003, 0.9994], ["Ga", 0.1624, 0.8276, 0.9994], ["Ga", 0.9953, 0.9928, 0.0027], ["Ga", 0.1616, 0.3254, 0.999], ["Ga", 0.3279, 0.6652, 0.9999], ["Ga", 0.3274, 0.1638, 0.0018], ["Ga", 0.502, 0.4991, 0.9992], ["Ga", 0.6587, 0.8246, 0.9991], ["Ga", 0.4986, 0.9936, 0.999], ["Ga", 0.6608, 0.3271, 0.0006], ["Ga", 0.8293, 0.6624, 0.0002], ["Ga", 0.8307, 0.1665, 0.0006], ["N", 0.1632, 0.664, 0.0149], ["N", 0.3319, 0.9969, 0.0123], ["N", 0.162, 0.1637, 0.0152], ["N", 0.3305, 0.4953, 0.0114], ["N", 0.4965, 0.8291, 0.0141], ["N", 0.4968, 0.3309, 0.0143], ["N", 0.6637, 0.6632, 0.0147], ["N", 0.8262, 0.9957, 0.0126], ["N", 0.6627, 0.1621, 0.0141], ["N", 0.8312, 0.4939, 0.0124], ["N", 0.9969, 0.8266, 0.0148], ["N", 0.9996, 0.3315, 0.0136], ["Ga", 0.1662, 0.6665, 0.0561], ["Ga", 0.3333, 0.999, 0.0552], ["Ga", 0.1663, 0.1671, 0.0566], ["Ga", 0.3331, 0.4994, 0.0548], ["Ga", 0.4998, 0.833, 0.0557], ["Ga", 0.4999, 0.3337, 0.056], ["Ga", 0.6663, 0.6664, 0.056], ["Ga", 0.8315, 0.9991, 0.0555], ["Ga", 0.6658, 0.1658, 0.0559], ["Ga", 0.8336, 0.4994, 0.0552], ["Ga", 0.9999, 0.8318, 0.0562], ["Ga", 0.0004, 0.3336, 0.0556], ["N", 0.0, 0.5, 0.0697], ["N", 0.1667, 0.8333, 0.0697], ["N", 0.0, 0.0, 0.0697], ["N", 0.1667, 0.3333, 0.0697], ["N", 0.3333, 0.6667, 0.0697], ["N", 0.3333, 0.1667, 0.0697], ["N", 0.5, 0.5, 0.0697], ["N", 0.6667, 0.8333, 0.0697], ["N", 0.5, 0.0, 0.0697], ["N", 0.6667, 0.3333, 0.0697], ["N", 0.8333, 0.6667, 0.0697], ["N", 0.8333, 0.1667, 0.0697], ["Ga", 0.0, 0.5, 0.1118], ["Ga", 0.1667, 0.8333, 0.1118], ["Ga", 0.0, 0.0, 0.1118], ["Ga", 0.1667, 0.3333, 0.1118], ["Ga", 0.3333, 0.6667, 0.1118], ["Ga", 0.3333, 0.1667, 0.1118], ["Ga", 0.5, 0.5, 0.1118], ["Ga", 0.6667, 0.8333, 0.1118], ["Ga", 0.5, 0.0, 0.1118], ["Ga", 0.6667, 0.3333, 0.1118], ["Ga", 0.8333, 0.6667, 0.1118], ["Ga", 0.8333, 0.1667, 0.1118], ["N", 0.1667, 0.6667, 0.1256], ["N", 0.3333, 1.0, 0.1256], ["N", 0.1667, 0.1667, 0.1256], ["N", 0.3333, 0.5, 0.1256], ["N", 0.5, 0.8333, 0.1256], ["N", 0.5, 0.3333, 0.1256], ["N", 0.6667, 0.6667, 0.1256], ["N", 0.8333, 1.0, 0.1256], ["N", 0.6667, 0.1667, 0.1256], ["N", 0.8333, 0.5, 0.1256], ["N", 0.0, 0.8333, 0.1256], ["N", 1.0, 0.3333, 0.1256], ["Ga", 0.1667, 0.6667, 0.1677], ["Ga", 0.3333, 1.0, 0.1677], ["Ga", 0.1667, 0.1667, 0.1677], ["Ga", 0.3333, 0.5, 0.1677], ["Ga", 0.5, 0.8333, 0.1677], ["Ga", 0.5, 0.3333, 0.1677], ["Ga", 0.6667, 0.6667, 0.1677], ["Ga", 0.8333, 1.0, 0.1677], ["Ga", 0.6667, 0.1667, 0.1677], ["Ga", 0.8333, 0.5, 0.1677], ["Ga", 0.0, 0.8333, 0.1677], ["Ga", 1.0, 0.3333, 0.1677], ["N", 0.0, 0.5, 0.1815], ["N", 0.1667, 0.8333, 0.1815], ["N", 0.0, 0.0, 0.1815], ["N", 0.1667, 0.3333, 0.1815], ["N", 0.3333, 0.6667, 0.1815], ["N", 0.3333, 0.1667, 0.1815], ["N", 0.5, 0.5, 0.1815], ["N", 0.6667, 0.8333, 0.1815], ["N", 0.5, 0.0, 0.1815], ["N", 0.6667, 0.3333, 0.1815], ["N", 0.8333, 0.6667, 0.1815], ["N", 0.8333, 0.1667, 0.1815], ["Ga", 0.0, 0.5, 0.2236], ["Ga", 0.1667, 0.8333, 0.2236], ["Ga", 0.0, 0.0, 0.2236], ["Ga", 0.1667, 0.3333, 0.2236], ["Ga", 0.3333, 0.6667, 0.2236], ["Ga", 0.3333, 0.1667, 0.2236], ["Ga", 0.5, 0.5, 0.2236], ["Ga", 0.6667, 0.8333, 0.2236], ["Ga", 0.5, 0.0, 0.2236], ["Ga", 0.6667, 0.3333, 0.2236], ["Ga", 0.8333, 0.6667, 0.2236], ["Ga", 0.8333, 0.1667, 0.2236], ["N", 0.1667, 0.6667, 0.2374], ["N", 0.3333, 1.0, 0.2374], ["N", 0.1667, 0.1667, 0.2374], ["N", 0.3333, 0.5, 0.2374], ["N", 0.5, 0.8333, 0.2374], ["N", 0.5, 0.3333, 0.2374], ["N", 0.6667, 0.6667, 0.2374], ["N", 0.8333, 1.0, 0.2374], ["N", 0.6667, 0.1667, 0.2374], ["N", 0.8333, 0.5, 0.2374], ["N", 0.0, 0.8333, 0.2374], ["N", 1.0, 0.3333, 0.2374], ["H", 0.3333, 1.0, 0.2594], ["H", 0.1667, 0.1667, 0.2594], ["H", 0.3333, 0.5, 0.2594], ["H", 0.5, 0.8333, 0.2594], ["H", 0.6667, 0.6667, 0.2594], ["H", 0.6667, 0.1667, 0.2594], ["H", 0.8333, 0.5, 0.2594], ["H", 0.0, 0.8333, 0.2594], ["H", 1.0, 0.3333, 0.2594], ["O", 0.6057, 0.8963, 0.8967], ["O", 0.1175, 0.2807, 0.9583], ["O", 0.3105, 0.4435, 0.7493], ["O", 0.4474, 0.2892, 0.9116], ["O", 0.0872, 0.3111, 0.6918], ["O", 0.9154, 0.1235, 0.7464], ["O", 0.9964, 0.3519, 0.9092], ["Al", 0.8036, 0.978, 0.7751], ["Al", 0.158, 0.6679, 0.9395], ["O", 0.4651, 0.0849, 0.8684], ["Al", 0.6679, 0.6605, 0.9418], ["O", 0.3281, 0.5006, 0.8663], ["Al", 0.9963, 0.3346, 0.9449], ["O", 0.4106, 0.0621, 0.744], ["O", 0.3001, 0.7366, 0.7521], ["O", 0.8665, 0.1784, 0.6451], ["Al", 0.7001, 0.802, 0.8897], ["O", 0.2145, 0.1399, 0.7561], ["O", 0.8057, 0.1281, 0.7973], ["In", 0.1926, 0.5534, 0.7764], ["In", 0.8177, 0.746, 0.8327], ["Al", 0.0203, 0.415, 0.7038], ["In", 0.5018, 0.8395, 0.6715], ["In", 0.2953, 0.4804, 0.6687], ["O", 0.6482, 0.8273, 0.6439], ["In", 0.0871, 0.9628, 0.7879], ["O", 0.4791, 0.4043, 0.7945], ["In", 0.1664, 0.7372, 0.7212], ["O", 0.4769, 0.6511, 0.6916], ["O", 0.5334, 0.1889, 0.6924], ["O", 0.6856, 0.3473, 0.6446], ["O", 0.5632, 0.3471, 0.7484], ["O", 0.2016, 0.0191, 0.6974], ["O", 0.187, 0.8417, 0.642], ["Al", 0.9198, 0.6135, 0.788], ["In", 0.4802, 0.805, 0.9345], ["Al", 0.4833, 0.3189, 0.9468], ["In", 0.8742, 0.2881, 0.7651], ["Al", 0.0216, 0.6704, 0.8762], ["O", 0.0519, 0.4164, 0.7413], ["O", 0.0332, 0.6802, 0.9136], ["O", 0.1448, 0.8027, 0.9603], ["In", 0.2056, 0.3056, 0.8406], ["O", 0.2858, 0.6943, 0.9092], ["O", 0.6157, 0.6919, 0.855], ["Al", 0.8018, 0.7381, 0.7432], ["Al", 0.5001, 0.5318, 0.8753], ["O", 0.5583, 0.6263, 0.9079], ["Al", 0.2372, 0.0231, 0.7338], ["O", 0.8027, 0.7892, 0.9169], ["O", 0.6663, 0.1672, 0.9094], ["O", 0.4894, 0.5021, 0.6431], ["O", 0.3232, 0.8385, 0.6884], ["Al", 0.6054, 0.0516, 0.8819], ["In", 0.5292, 0.7857, 0.8245], ["Al", 0.0144, 0.1728, 0.6622], ["O", 0.2741, 0.1831, 0.8604], ["O", 0.1217, 0.8601, 0.7482], ["O", 0.0209, 0.9943, 0.9644], ["O", 0.1155, 0.0416, 0.9141], ["In", 0.715, 0.4145, 0.8425], ["O", 0.5384, 0.9974, 0.9595], ["O", 0.3592, 0.176, 0.642], ["O", 0.6588, 0.5126, 0.6918], ["In", 0.1353, 0.249, 0.7318], ["O", 0.7953, 0.8053, 0.7084], ["Al", 0.6486, 0.1075, 0.8148], ["O", 0.5198, 0.0141, 0.6448], ["O", 0.8144, 0.6678, 0.9615], ["O", 0.1537, 0.5766, 0.6921], ["In", 0.3417, 0.0147, 0.6669], ["O", 0.0147, 0.549, 0.6428], ["Al", 0.6461, 0.4935, 0.7727], ["O", 0.6132, 0.2824, 0.9612], ["O", 0.6775, 0.1742, 0.7489], ["In", 0.661, 0.6776, 0.6679], ["In", 0.9955, 0.8925, 0.6788], ["Al", 0.2679, 0.6245, 0.8744], ["O", 0.6199, 0.7738, 0.9607], ["O", 0.8486, 0.3644, 0.6947], ["O", 0.8307, 0.2115, 0.9611], ["O", 0.672, 0.0045, 0.6951], ["O", 0.9542, 0.0554, 0.6937], ["O", 0.0207, 0.7151, 0.6885], ["In", 0.4943, 0.9222, 0.7559], ["In", 0.7058, 0.1803, 0.6695], ["O", 0.0407, 0.501, 0.9598], ["In", 0.3178, 0.9263, 0.8403], ["O", 0.1599, 0.3171, 0.6416], ["O", 0.8947, 0.8893, 0.7646], ["O", 0.1313, 0.8463, 0.8634], ["O", 0.3173, 0.1984, 0.9626], ["Al", 0.4336, 0.2285, 0.8777], ["O", 0.0196, 0.0258, 0.6436], ["O", 0.085, 0.552, 0.8659], ["O", 0.8071, 0.3091, 0.8562], ["O", 0.749, 0.5399, 0.8051], ["O", 0.5352, 0.4006, 0.8611], ["O", 0.0512, 0.0644, 0.8236], ["O", 0.3115, 0.6641, 0.6443], ["O", 0.2869, 0.0227, 0.8054], ["O", 0.3122, 0.6906, 0.9618], ["Al", 0.9652, 0.365, 0.8739], ["O", 0.5084, 0.9492, 0.8007], ["O", 0.015, 0.2505, 0.8575], ["O", 0.5349, 0.4898, 0.9596], ["O", 0.3598, 0.7659, 0.8493], ["O", 0.6117, 0.2412, 0.8101], ["O", 0.6234, 0.6244, 0.755], ["O", 0.8387, 0.6047, 0.7546], ["Al", 0.3671, 0.4638, 0.7857], ["In", 0.9887, 0.8243, 0.9365], ["In", 0.5007, 0.34, 0.6674], ["Al", 0.149, 0.1405, 0.9459], ["Al", 0.7988, 0.9858, 0.7161], ["In", 0.8704, 0.0672, 0.8378], ["O", 0.663, 0.0282, 0.8472], ["O", 0.3506, 0.3508, 0.6956], ["Al", 0.1671, 0.689, 0.6612], ["In", 0.4339, 0.1993, 0.7853], ["O", 0.1957, 0.374, 0.8001], ["O", 0.9924, 0.7681, 0.8078], ["In", 0.0839, 0.0057, 0.871], ["O", 0.8363, 0.6927, 0.6454], ["O", 0.9857, 0.4982, 0.7888], ["O", 0.6715, 0.9083, 0.7481], ["O", 0.8557, 0.6163, 0.8607], ["Al", 0.6631, 0.1642, 0.9456], ["Al", 0.5684, 0.2124, 0.7294], ["O", 0.8597, 0.9083, 0.8659], ["In", 0.8463, 0.5278, 0.6701], ["O", 0.7427, 0.8724, 0.8092], ["O", 0.4033, 0.632, 0.7954], ["In", 0.4879, 0.5107, 0.7222]]}, "definitions": "The barrier for holes is the channel's valence edge less the insulator's, and that for electrons is the insulator's conduction edge less the channel's. By our own rule, the glass's valence edge passes over one filled level for every 20 anions, which in oxides usually puts it 0.2 to 0.7 eV under the highest, and with nitrogen can put it further. Its conduction edge passes over up to as many empty levels that are spread over fewer than ten atoms.", "run_times": ["r²SCAN and HSE06 on the channel's crystal (4 atoms): 11 s on 16 vCPUs (Intel Xeon).", "melt, quench and vibrations of the glass with PET-MAD, 6 runs (120 atoms): 2,174 to 2,295 s each on 4 vCPUs (AMD EPYC).", "r²SCAN relaxation of the glass in the DFT code, 6 runs (120 atoms): 170 to 419 s each on 16 vCPUs (AMD EPYC).", "levels of the glass in the DFT code, once with HSE06 and twice with dielectric-dependent PBE0, 6 runs (120 atoms): 229 to 1,164 s each on 16 vCPUs (AMD EPYC, Intel Xeon).", "melt and quench of the insulator on the channel with PET-MAD, 10 runs (302 atoms): 689 to 1,858 s each on 16 vCPUs (AMD EPYC, Intel Xeon).", "r²SCAN relaxation of the stack in the DFT code, 10 runs (392 atoms): 281 to 630 s each on 16 vCPUs (AMD EPYC, Intel Xeon)."]}